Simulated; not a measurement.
{"formula": "Rb2CdCl4", "space_group": "I4/mmm", "property": "band gap under pressure", "method": {"name": "r²SCAN+rVV10, from cells of slightly less and more volume with the shape and atoms relaxed, at 0 K", "program": "dft", "known_error": "In our tests of r²SCAN on nine mostly stiff crystals without moments, the gap's dE/d ln V was on average 1.0 eV from the measured one and its dE/dP 7 meV per GPa, though a soft crystal's error per GPa can be many times that."}, "notes": ["The remaining notes are on the crystal's structure and ground state.", "The gap of a halide in r²SCAN+rVV10 is typically 25 to 35% too narrow, by our tests."], "caution": "Some of these results are doubtful; see the notes after them.", "structure": {"cell": {"a": 5.17, "c": 16.116}, "sites": [["Rb", "4e", 0, 0, 0.3605], ["Cd", "2a", 0, 0, 0], ["Cl", "4c", 0, 0.5, 0], ["Cl", "4e", 0, 0, 0.1613]], "relaxed_in": "r²SCAN+rVV10", "starting_structure": "a calculated one from the Materials Project"}, "values": {"gap_slope_with_pressure_meV_per_GPa": 12.3, "gap_slope_with_log_volume_eV": -0.31, "least_direct_gap_slope_with_log_volume_eV": -2.68, "hydrostatic_bulk_modulus_GPa": 25.1}, "ground_state": {"method": "r²SCAN+rVV10", "program": "dft", "energy_above_hull_meV_per_atom": 16, "band_gap_eV": 3.85, "magnetic_order": "none"}, "notes_on_the_results": {"notes": ["With 2% less and more volume (steps of 0.02 in ln V), and the shape and atoms relaxed, the pressure changes by +0.53 and −0.47 GPa, which is a bulk modulus of 25.1 GPa. Each 1% of volume changes a by 0.35% and c by 0.29%.", "The r²SCAN+rVV10 gap changes by +6 meV when squeezed and by −6 meV when stretched, so dE/d ln V is −0.31 eV and dE/dP is 12.3 meV per GPa.", "The least direct gap changes by +55 meV when squeezed and by −53 meV when stretched, so its dE/d ln V is −2.68 eV and its dE/dP is 106.7 meV per GPa.", "A slope of under 1 eV in the volume is within the method's error, so even its sign is unsure.", "The remaining notes are on the crystal's structure and ground state.", "Learned potentials relaxed some other structures of this formula and put them higher, and DFT didn't calculate them, so one may still be lower."]}, "run_times": {"this_property": ["r²SCAN+rVV10 relaxation in a fixed cell, 5 runs (7 atoms, 200 k-points): from 7 s (4 steps) to 10 s (3 steps) on 16 vCPUs (AMD EPYC), summing to 41 s.", "r²SCAN+rVV10 single point with band energies, 3 runs (7 atoms, bands at 30 k-points): from 10 s (36 k-points) to 12 s (75 k-points) on 4 vCPUs (AMD EPYC), summing to 33 s.", "Together these used 13 vCPU-minutes."]}}